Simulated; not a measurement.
{"guest": "F", "face": "Ti₅Si₃(0001)", "about": "F on the face and between the atoms under it. That bears on whether it gathers at the face of a growing film of Ti5Si3, or is buried in it. The face was cut from the crystal with a = 7.44, c = 5.10 Å, with Si and Ti outermost. In r²SCAN+rVV10 a thinner clean slab has a lower magnetic state, which isn't used.", "coverage": "2 F atoms in the cell, or 4.2 on each nm². One goes under the face while the others stay on their sites.", "method": "Plane-wave PAW DFT in VASP 6.6.1, with its usual datasets at 450 eV. rev-vdW-DF2 made the structures, from the proposals of the learned potential PET-MAD. RPBE, BEEF-vdW and r²SCAN+rVV10 are single points on those, with all lengths scaled to each one's own lattice. The face is an ideal one, in a small cell with no other defect, and energies are electronic unless they say otherwise. The slab is Ti28Si18, 12.8 Å thick with its lowest 16 atoms held, in a cell of 0.48 nm² by 26.3 Å. Its k-mesh is 3×3 for structures and 5×5 for energies, which are extrapolated from a Gaussian smearing of 0.2 eV, and have a dipole correction. The slab's runs have no spin, and each state was tested for a magnet from one start in rev-vdW-DF2. Against rev-vdW-DF2's, lengths are +1.1% in RPBE, +0.2% in BEEF-vdW, +0.0% in r²SCAN+rVV10. A depth is measured from the surface that a ball of radius 4 Å traces as it rolls over the film's nuclei. An atom is on the face where that is negative, shallow down to 2.15 Å, and deep from there to 4.3 Å.", "search": "PET-MAD relaxed 64 layers on the lone atom's sites, and DFT 1 of them. The layer is the lowest whose atoms all stay apart and on the face. The atom that goes under is PET-MAD's most weakly bound, among those whose removal moves no other by over 0.9 Å, if there are any. PET-MAD relaxed 198 starts of that atom, on the face and under it, and found 11 minima that leave the other atoms on their sites. DFT relaxed the lowest few of each zone. A zone's state is the lowest that ended there. Any structure in which whole planes of the film had slid was set aside, even if lower, since these values are for the unfaulted film. PET-MAD then tried 21 bands between near minima, and 48 pushes of the atom. A top is the highest saddle that DFT converged on the lowest route that was found between two states, and was followed down on both sides. A route may begin at any site on the face whose depth is less than −0.8 Å, since moves along the face are taken to be easier. A lower state or route may exist, and a hop this near the face needn't have the bulk's barrier.", "known_errors": ["Our check against measurements, mostly quoted ones, had only lone atoms in pure metals, with no halogen and only two on a lattice site. It added the interstitials' zero-point energies. For the deepest H's energy against the enthalpy of solution in the bulk, in 14 cases (H), rev-vdW-DF2 was off by a mean 0.11 eV (24% of their mean size), and by 21% in the changes between them, which met our mark. The first figure is 42% in RPBE, 52% in BEEF-vdW and 23% in r²SCAN+rVV10. For the face's state against the deepest, beside the enthalpy of segregation, in 15 cases (C, S, Si and H), rev-vdW-DF2 was off by a mean 0.29 eV (23% of their mean size), and by 56% in the changes between them, which missed our mark. The first figure is 25% in RPBE, 25% in BEEF-vdW and 30% in r²SCAN+rVV10. Those on a lattice site were off by 0.70 eV (50%) and 0.75 eV (79%), against measurements that we had marked beforehand as weak.", "For the barriers against measured ones, most of which are of diffusion in the bulk and were set beside the inner hop's, in 15 cases (C, H, N and O), rev-vdW-DF2 was off by a mean 0.24 eV (18% of their mean size), and by 34% in the changes between them, which missed our mark. The first figure is 17% in RPBE, 19% in BEEF-vdW and 19% in r²SCAN+rVV10.", "In random samples, the differences between a case's states and tops moved by a mean 0.01 eV (1% of their mean size) and at most 0.10 eV, in 174 cases, with two more k-points each way in rev-vdW-DF2. Lone atoms' formation energies then moved by a mean 0.01 eV (1% of their mean size) and at most 0.14 eV, in 171 cases. The Bader charges' grid wasn't tested.", "Our DFT code, a second code with its own datasets, differed on the energies between states and tops by a mean 0.02 eV (1% of their mean size) and at most 0.14 eV, in 122 cases, and in r²SCAN+rVV10 by a mean 0.02 eV (1% of their mean size) and at most 0.15 eV, in 122 cases. It didn't repeat the formation energies.", "On lattice sites, a larger slab moved those differences in rev-vdW-DF2 by a mean 0.11 eV (13% of their mean size) and at most 0.53 eV, in 18 cases, and the formation energies by a mean 0.09 eV (5% of their mean size) and at most 0.59 eV, in 20 cases.", "Between the atoms, a larger slab moved those differences in rev-vdW-DF2 by a mean 0.08 eV (4% of their mean size) and at most 0.37 eV, in 9 cases, and the formation energies by a mean 0.05 eV (4% of their mean size) and at most 0.20 eV, in 9 cases.", "With three times the starts, on the same potential, 1 of 119 states and 1 of 15 tops were new or over 0.05 eV lower."], "states": {"on the face": {"mean_formation_energy_eV": {"from": "HF less ½ H2, in the gas", "rev-vdW-DF2": -2.12, "RPBE": -1.79, "BEEF-vdW": -2.04, "r²SCAN+rVV10": -2.26, "range": "0.47 eV, 23% of their mean size", "signs": "agree"}, "in_rev-vdW-DF2": {"depth_Å": -1.8, "height_over_the_clean_face's_outermost_atoms_Å": 2.02, "nearest_neighbours_Å": {"Ti": [1.8]}, "nearest_other_guest_Å": 2.7, "bader_charge_e": -0.62, "largest_move_of_a_film_atom_Å": 0.47, "strain_energy_of_the_film_without_its_guests_on_the_structures_mesh_eV": 0.63, "wavenumbers_cm-1": "103 152 565", "it_and_its_neighbours_Å": "F 0.00 0.00 2.02; Ti 0.23 0.40 0.28; F 1.25 2.16 0.98"}}, "shallow": {"energy_over_that_on_the_face_eV": {"rev-vdW-DF2": 0.69, "RPBE": 1.13, "BEEF-vdW": 0.83, "r²SCAN+rVV10": 0.61, "range": "0.52 eV, 64% of their mean size", "signs": "agree"}, "in_rev-vdW-DF2": {"depth_Å": 0.85, "height_over_the_clean_face's_outermost_atoms_Å": -1.43, "nearest_neighbours_Å": {"Ti": [2.25, 2.25, 2.25, 2.26, 2.26, 2.26], "F": [2.45]}, "nearest_other_guest_Å": 2.45, "bader_charge_e": -0.86, "largest_move_of_a_film_atom_Å": 0.13, "strain_energy_of_the_film_without_its_guests_on_the_structures_mesh_eV": 0.31, "wavenumbers_cm-1": "228 239 310", "it_and_its_neighbours_Å": "F 0.00 0.00 -1.43; Ti -1.89 0.00 -2.65; Ti 0.94 1.63 -2.65; Ti 0.94 -1.63 -2.65; Ti -0.92 1.60 -0.13; Ti -0.92 -1.60 -0.13; Ti 1.85 0.00 -0.13; F 0.00 0.00 1.03"}}, "deep": {"energy_over_that_on_the_face_eV": {"rev-vdW-DF2": 0.05, "RPBE": 0.52, "BEEF-vdW": 0.21, "r²SCAN+rVV10": -0.02, "range": "0.54 eV, 270% of their mean size", "signs": "too near zero to tell"}, "in_rev-vdW-DF2": {"depth_Å": 3.24, "height_over_the_clean_face's_outermost_atoms_Å": -3.82, "nearest_neighbours_Å": {"Ti": [2.25, 2.25, 2.25, 2.3, 2.3, 2.3]}, "nearest_other_guest_Å": 4.79, "bader_charge_e": -0.87, "largest_move_of_a_film_atom_Å": 0.13, "strain_energy_of_the_film_without_its_guests_on_the_structures_mesh_eV": 0.28, "wavenumbers_cm-1": "240 245 267", "it_and_its_neighbours_Å": "F 0.00 0.00 -3.82; Ti -1.86 0.00 -2.55; Ti 0.93 1.61 -2.55; Ti 0.93 -1.61 -2.55; Ti -0.94 1.63 -5.15; Ti -0.94 -1.63 -5.15; Ti 1.88 0.00 -5.15; F 0.00 0.00 0.97"}}}, "barriers": {"rates": "By transition-state theory for one atom, at kT/h over the highest in free energy of the top and the two states, with no tunnelling or count of equivalent paths. Only that atom vibrates, harmonically and as in rev-vdW-DF2, with modes under 50 cm⁻¹ raised to that. At a top it has the two modes across its own motion.", "°C": [200, 300, 400], "from the face to the shallow state": {"route": "PET-MAD's route has 4 saddles, of which DFT tried the highest 2.", "inward": {"barrier_eV": {"rev-vdW-DF2": 1.59, "RPBE": 1.66, "BEEF-vdW": 1.62, "r²SCAN+rVV10": 1.67, "range": "0.08 eV, 5% of their mean size"}, "rev-vdW-DF2_zero_point_change_to_the_top_eV": 0.0, "rev-vdW-DF2_prefactor_at_300_°C_per_s": "1.7e+12", "log10_rate_constant_per_s": {"rev-vdW-DF2": [-4.6, -1.7, 0.4], "RPBE": [-5.4, -2.3, -0.2], "BEEF-vdW": [-5.0, -2.0, 0.2], "r²SCAN+rVV10": [-5.6, -2.4, -0.3], "range": [1.0, 0.7, 0.7]}}, "outward": {"barrier_eV": {"rev-vdW-DF2": 0.9, "RPBE": 0.52, "BEEF-vdW": 0.78, "r²SCAN+rVV10": 1.06, "range": "0.54 eV, 66% of their mean size"}, "rev-vdW-DF2_zero_point_change_to_the_top_eV": 0.0, "rev-vdW-DF2_prefactor_at_300_°C_per_s": "3.3e+12", "log10_rate_constant_per_s": {"rev-vdW-DF2": [3.0, 4.6, 5.8], "RPBE": [6.9, 7.9, 8.6], "BEEF-vdW": [4.2, 5.6, 6.7], "r²SCAN+rVV10": [1.2, 3.2, 4.6], "range": [5.7, 4.7, 4.0]}}, "top_in_rev-vdW-DF2": {"depth_Å": -0.06, "height_over_the_clean_face's_outermost_atoms_Å": -0.45, "nearest_neighbours_Å": {"Ti": [2.03, 2.06, 2.06]}, "nearest_other_guest_Å": 3.23, "bader_charge_e": -0.85, "largest_move_of_a_film_atom_Å": 0.56, "strain_energy_of_the_film_without_its_guests_on_the_structures_mesh_eV": 0.77, "wavenumbers_cm-1": "366 405", "it_and_its_neighbours_Å": "F 0.00 0.00 -0.45; Ti -0.94 1.63 0.32; Ti 2.04 -0.15 -0.16; Ti -0.89 -1.84 -0.16; F -0.99 1.69 2.11"}, "minima_on_its_two_sides_in_rev-vdW-DF2": {"outer": {"is": "with a further guest on another site", "depth_Å": -1.45, "eV_against_the_top_on_the_structures_mesh": -1.58}, "inner": {"is": "with a further guest on another site", "depth_Å": 0.88, "eV_against_the_top_on_the_structures_mesh": -0.31}}}, "from the shallow state to the deep state": {"route": "PET-MAD's route has 1 saddle.", "inward": {"barrier_eV": {"rev-vdW-DF2": 1.56, "RPBE": 1.4, "BEEF-vdW": 1.58, "r²SCAN+rVV10": 1.79, "range": "0.39 eV, 25% of their mean size"}, "rev-vdW-DF2_zero_point_change_to_the_top_eV": 0.0, "rev-vdW-DF2_prefactor_at_300_°C_per_s": "3.3e+12", "log10_rate_constant_per_s": {"rev-vdW-DF2": [-4.1, -1.2, 0.8], "RPBE": [-2.5, 0.2, 2.0], "BEEF-vdW": [-4.4, -1.4, 0.7], "r²SCAN+rVV10": [-6.6, -3.2, -0.9], "range": [4.1, 3.4, 2.9]}}, "outward": {"barrier_eV": {"rev-vdW-DF2": 2.2, "RPBE": 2.02, "BEEF-vdW": 2.21, "r²SCAN+rVV10": 2.43, "range": "0.41 eV, 19% of their mean size"}, "rev-vdW-DF2_zero_point_change_to_the_top_eV": 0.0, "rev-vdW-DF2_prefactor_at_300_°C_per_s": "3.1e+12", "log10_rate_constant_per_s": {"rev-vdW-DF2": [-11.0, -6.9, -4.0], "RPBE": [-9.0, -5.3, -2.6], "BEEF-vdW": [-11.0, -6.9, -4.0], "r²SCAN+rVV10": [-13.4, -8.8, -5.7], "range": [4.4, 3.5, 3.1]}}, "top_in_rev-vdW-DF2": {"depth_Å": 1.97, "height_over_the_clean_face's_outermost_atoms_Å": -2.44, "nearest_neighbours_Å": {"Ti": [1.99, 1.99, 1.99]}, "nearest_other_guest_Å": 3.48, "bader_charge_e": -0.86, "largest_move_of_a_film_atom_Å": 0.19, "strain_energy_of_the_film_without_its_guests_on_the_structures_mesh_eV": 0.61, "wavenumbers_cm-1": "384 388", "it_and_its_neighbours_Å": "F 0.00 0.00 -2.44; Ti 1.00 1.72 -2.56; Ti -1.99 -0.01 -2.55; Ti 0.99 -1.72 -2.55; F 0.00 -0.01 1.04"}, "minima_on_its_two_sides_in_rev-vdW-DF2": {"outer": {"is": "shallow", "depth_Å": 0.84, "eV_against_the_top_on_the_structures_mesh": -1.49}, "inner": {"is": "deep", "depth_Å": 3.23, "eV_against_the_top_on_the_structures_mesh": -2.15}}}}, "doubts": ["Some of these results are doubtful; see the notes after them."], "notes_on_the_results": {"doubts": ["The shallow state may be a magnet, as its test with spin gave no usable energy."]}, "run_times": ["rev-vdW-DF2 single points on a crystal at several volumes in VASP (16 atoms): 1,258 s on 16 vCPUs (Intel Xeon).", "RPBE single points on a crystal at several volumes in VASP (16 atoms): 595 s on 16 vCPUs (AMD EPYC).", "BEEF-vdW single points on a crystal at several volumes in VASP (16 atoms): 1,285 s on 16 vCPUs (Intel Xeon).", "r²SCAN+rVV10 single points on a crystal at several volumes in VASP (16 atoms): 1,272 s on 16 vCPUs (Intel Xeon).", "a search with the learned potential PET-MAD, 9 runs (46 to 48 atoms): 5 to 1,410 s each on 16 vCPUs (AMD EPYC, Intel Xeon).", "rev-vdW-DF2 relaxation of a slab in VASP, with the learned potential PET-MAD choosing the steps, 7 runs (46 to 48 atoms): 756 to 1,432 s each on 16 vCPUs (AMD EPYC, Intel Xeon).", "rev-vdW-DF2 single point on a slab in VASP, with Bader's charges by critic2, 7 runs (46 to 48 atoms): 717 to 1,292 s each on 16 vCPUs (AMD EPYC, Intel Xeon).", "RPBE, BEEF-vdW and r²SCAN+rVV10 single points on a slab in VASP, 6 runs (46 to 48 atoms): 2,781 to 5,689 s each on 16 vCPUs (AMD EPYC).", "rev-vdW-DF2 test for spin in VASP (46 atoms): 6,282 s on 16 vCPUs (Intel Xeon).", "rev-vdW-DF2 test for spin, force constants of a guest, and single point without it in VASP, 5 runs (48 atoms): 1,905 to 3,091 s each on 16 vCPUs (AMD EPYC, Intel Xeon).", "rev-vdW-DF2 search for a saddle in VASP, with the learned potential PET-MAD choosing the steps, 3 runs (48 atoms): 1,104 to 2,468 s each on 16 vCPUs (AMD EPYC).", "rev-vdW-DF2 relaxations from a saddle's two sides in VASP, with the learned potential PET-MAD choosing the steps, 2 runs (48 atoms): 2,537 to 2,881 s each on 16 vCPUs (AMD EPYC, Intel Xeon).", "rev-vdW-DF2 relaxation of a molecule, and its single points in four functionals, in VASP, 2 runs (2 atoms): 132 to 278 s each on 16 vCPUs (AMD EPYC, Intel Xeon)."]}